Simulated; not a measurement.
{"formula": "Hf2CuAuGa2", "space_group": "P3m1", "property": "plasma frequency and Fermi velocity", "method": {"name": "r²SCAN", "program": "The DFT code and BoltzTraP2 26.3.1", "known_error": "In our tests on 28 metals, its plasma frequencies missed the measured ones by 13% in the median and were mostly too high, most of all in the magnets Fe and FeSn, at 1.7 and 2.6 times the measured."}, "notes": ["BoltzTraP2 interpolated the bands from 231 irreducible k-points. The sums over the Fermi surface are at 300 K, without spin–orbit coupling. The plasma frequency is Drude's, unscreened. All electrons are taken to have one mean free path λ, which isn't calculated. Correlations that make electrons heavier are left out."], "structure": {"cell": {"a": 4.248, "c": 6.586}, "sites": [["Hf", "1a", 0, 0, 0], ["Hf", "1a", 0, 0, 0.4857], ["Cu", "1b", "1/3", "2/3", 0.2054], ["Au", "1b", "1/3", "2/3", 0.7916], ["Ga", "1c", "2/3", "1/3", 0.2688], ["Ga", "1c", "2/3", "1/3", 0.6988]], "relaxed_in": "r²SCAN", "starting_structure": "a calculated one from the Open Quantum Materials Database"}, "values": {"plasma_frequency_eV": 2.6, "rms_fermi_velocity_1e5_m_per_s": 4.31, "resistivity_times_mean_free_path_1e-16_ohm_m2": 35.9, "lowest_plasma_frequency_eV": 2.01, "highest_plasma_frequency_eV": 2.84, "resistivity_times_mean_free_path_along_best_axis_1e-16_ohm_m2": 31.6, "resistivity_times_mean_free_path_along_worst_axis_1e-16_ohm_m2": 49.6}, "ground_state": {"method": "r²SCAN", "program": "dft", "energy_above_hull_meV_per_atom": 21, "magnetic_order": "none"}, "notes_on_the_results": {"notes": ["The plasma frequency is 2.84 eV in the ab plane and 2.01 along c, with a root mean square of 2.60. On their own k-mesh, these sums have 0.24 states per eV and atom at the Fermi level.", "The resistivity times λ is 31.6 × 10⁻¹⁶ Ω m² in the ab plane and 49.6 along c, with a harmonic mean of 35.9."]}, "run_times": {"this_property": ["r²SCAN single point with band energies, 3 runs (6 atoms, 450 k-points): from 17 s (bands at 94 k-points) to 48 s (bands at 320 k-points) on 4 vCPUs (AMD EPYC), summing to 99 s.", "BoltzTraP2, band interpolation and Boltzmann transport, 2 runs (6 atoms, 3 bands): 3 s (94 irreducible k-points) and 3 s (231 irreducible k-points) on 4 vCPUs (AMD EPYC).", "Together these used 7.0 vCPU-minutes."]}}